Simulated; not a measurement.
{"film": "organosilicate glass (SiCOH) with CH₂ as a quarter of its bridges", "guest": "K", "method": "Plane-wave PAW DFT in our DFT code, at Γ, in fixed periodic cells with one added atom of the guest. Many starts were proposed by a learned potential, and r²SCAN found every structure here, with a cutoff of 330 eV, coarse grids and a held total spin. Energies are single points at those structures, with a free spin and the program's search for lower electronic states, in r²SCAN, r²SCAN+rVV10 and PBEsol at 570 eV, and in HSE06 and DD-PBE0 at 510 eV. (The cutoffs are smooth, and the program's warnings quote their upper ends, 10% higher.) Another method may prefer another site, spin or path than r²SCAN's. DD-PBE0 is PBE0 with 1/ε∞ of exact exchange, here 0.44. A full shell with a wide gap was tested for a magnetic state only in r²SCAN. There is no spin–orbit coupling, and no thermal or zero-point term. A cell's highest filled and lowest empty Kohn–Sham levels are given where they lie at the guest, shifted for its images, which can put them outside the gap.", "cells": "The film is modelled by 5 periodic cells, with no surface, which were chosen from 12 for a low energy and a wide gap. Each was built from chosen groups, with no dangling bond, by Wooten, Winer and Weaire's bond switching on our own rough springs, at a chosen 1.75 g/cm³, so its chemistry is assumed, and a deposited film has more defects. The learned potential PET-MAD-S 1.6 then relaxed each, with or without a brief anneal, and kept whichever of 50 or more local disturbances lowered it, and r²SCAN+rVV10 relaxed it to zero stress. This record uses 3 of them.", "check_against_measurements": "We found no measured energy of solution or charge level to check these against. Ten ions' bonds in silica, two silicate glasses and As₂Se₃ were a mean of 3.7% from those in X-ray absorption, and mostly too long, which missed our mark of 3%. The measured ions have compensating charges nearby, which these lack, and six are in a glass of another composition.", "known_errors": "Cells scatter by a median 0.14 eV, and in 10 trials another seed's first search moved the stablest energy by a mean of 0.15 eV (each about 6% of a typical one), and at worst by 0.65 eV. In cells four times as large, 9 energies at charge +1 moved by a mean of 0.02 eV (about 1%), 16 at +2 by 0.10 eV (2%), and 10 at higher charges by 0.25 eV (5%), and at worst by 0.53 eV. About a tenth of charged sites have a potential that is centred away from the guest, and can be further off. VASP's r²SCAN, at the same structures, differed from 21 energies of solution by a mean of 0.04 eV (1.5%). A search twice as hard found a site over 0.1 eV lower for 16 of 81 charges, and ended that much higher for 3. Real films have rarer and deeper sites, and other defects, than a few small cells do, and their density may differ.", "film_alone": {"atoms_in_a_cell": {"Si": 32, "C": 16, "O": 48, "H": 32}, "density_g_per_cm3": 1.85, "r²SCAN_permittivity_at_Γ_as_a_median_of_three_cells": {"static": 3.51, "optical": 2.25}, "gap_at_Γ_eV": {"r²SCAN": 5.6, "r²SCAN+rVV10": 5.43, "PBEsol": 5.04, "HSE06": 6.34, "DD-PBE0": 8.67}}, "definitions": "An energy of solution is that of moving one atom from its own crystal (bcc K, relaxed in each semilocal method on a dense mesh), or from the vacuum, to the lowest site found in a cell. Any electrons go to or from the middle of that method's gap. A real contact sets another Fermi level, and each eV higher adds the charge × 1 eV, so a negative energy needn't mean that the metal dissolves. A charge is the whole cell's, and needn't be the guest's oxidation state. Its images are corrected by Kumagai and Oba's scheme. Charges from 0 to +1 were tried. A learned potential relaxed over 100 starts in a cell, in its voids and its bonds, and at each charge r²SCAN relaxed the lowest few and some others. The guest replaces no atom, so a slow reaction with the film could end lower. A charge has values only if r²SCAN leaves no loose electron, hole or spin in the film in at least half of the cells, though the film's own bonds may take up or give a pair of electrons. A level under 0 or over the gap lies in a band. Two of the film's atoms count as bonded up to 0.33 Å over their covalent radii's sum, unless both are Si, Ge, B or P and they share two or more N, O or C neighbours. A bond is listed as broken or made only if their distance also changes by over 0.5 Å, and a metal's contacts with metals, Si or Ge aren't listed.", "stablest_charge_at_mid-gap": {"r²SCAN": "+1", "r²SCAN+rVV10": "+1", "PBEsol": "+1", "HSE06": "+1", "DD-PBE0": "+1"}, "its_mean_energy_of_solution_eV": {"from_its_crystal": {"r²SCAN": -1.58, "r²SCAN+rVV10": -1.8, "PBEsol": -1.42}, "from_the_free_atom": {"r²SCAN": -2.42, "r²SCAN+rVV10": -2.71, "PBEsol": -2.35, "HSE06": -2.4, "DD-PBE0": -2.69}}, "references'_moments_μB": {"the_free_atom": 1.0}, "methods_agree_on": {"the_sign_from_its_crystal": true, "the_sign_from_the_free_atom": true}, "by_charge": {"+1": {"mean_from_its_crystal_eV": {"r²SCAN": -1.58, "r²SCAN+rVV10": -1.8, "PBEsol": -1.42}, "mean_from_the_free_atom_eV": {"r²SCAN": -2.42, "r²SCAN+rVV10": -2.71, "PBEsol": -2.35, "HSE06": -2.4, "DD-PBE0": -2.69}, "r²SCAN_lowest_sites": {"cell 1": {"from_its_crystal_eV": -1.61, "charge_correction_in_that_eV": 0.52, "film's_bonds_changed": "none", "neighbours_Å": "O 2.74, O 2.75, O 2.84, O 2.98, O 2.99, O 3.08", "guest's_Bader_charge_e": 0.91, "cell's_moment_μB": 0, "atoms_within_3.6_Å_of_the_guest_xyz": "O 1.97 -1.65 -0.96; O 0.61 -2.43 1.14; O -2.00 1.91 0.61; O -1.57 0.23 2.52; O 0.16 2.12 2.11; H 1.82 1.17 -2.11; O 2.95 0.49 0.72; Si -1.44 1.82 2.16; Si 2.04 -2.57 0.38; O 2.01 2.93 0.49"}, "cell 2": {"from_its_crystal_eV": -1.61, "charge_correction_in_that_eV": 0.49, "film's_bonds_changed": "none", "neighbours_Å": "H 2.60, O 2.68, O 2.95, O 2.95, O 2.98, O 3.23, O 3.27", "guest's_Bader_charge_e": 0.91, "cell's_moment_μB": 0, "atoms_within_3.6_Å_of_the_guest_xyz": "H 1.44 -2.09 -0.58; O -1.35 2.14 0.90; O 0.38 -0.58 -2.87; O 1.53 1.58 -1.97; O -2.41 1.26 -1.23; H -0.07 -3.01 -0.77; C 0.93 -2.83 -1.20; O 3.17 0.01 -0.64; O 1.02 2.65 1.62; O 2.81 0.85 1.79; Si 0.75 0.97 -3.30; Si -2.64 2.35 -0.07; O 2.85 -1.71 1.30"}, "cell 3": {"from_its_crystal_eV": -1.51, "charge_correction_in_that_eV": 0.48, "film's_bonds_changed": "none", "neighbours_Å": "O 2.55, O 2.57, O 2.58, O 2.68, O 2.77, O 3.26", "guest's_Bader_charge_e": 0.88, "cell's_moment_μB": 0, "atoms_within_3.6_Å_of_the_guest_xyz": "O 0.79 -2.08 -1.25; O -1.83 0.35 1.77; O 1.31 1.50 -1.64; O 0.61 0.52 2.55; O -1.13 2.27 -1.10; H -0.57 -2.38 1.73; H -1.93 -2.06 -1.06; H 1.16 -2.56 1.46; O 2.70 -0.68 1.68; Si -0.92 0.83 3.02; Si 0.15 2.57 -2.09; C 0.20 -3.08 1.36; Si 0.01 -3.35 -0.49; H -3.31 0.17 -1.08"}}}}, "charges_with_no_value": {"0": "In r²SCAN an electron lies in the film, away from the guest, in most or all of the cells."}, "run_times": ["the guest's starting places, by geometry alone, 3 runs: 14 to 15 s each on 4 vCPUs (AMD EPYC).", "relaxations with a learned potential, and not DFT, 12 runs (129 atoms): 7 to 34 s each on one shared H100.", "relaxations at each charge, in r²SCAN at the searches' cutoff, in our DFT code, 3 runs (129 atoms): 593 to 650 s each on 8 vCPUs (AMD EPYC, Intel Xeon).", "single points in r²SCAN, then r²SCAN+rVV10, then PBEsol, with the search for lower states, in our DFT code, 6 runs (128 to 129 atoms): 62 to 396 s each on 8 vCPUs (AMD EPYC, Intel Xeon).", "single points in HSE06, then DD-PBE0, with the search for lower states, in our DFT code, 5 runs (128 to 129 atoms): 14 to 30 s each on one H200.", "relaxations of the film with the guest taken out, in r²SCAN at the searches' cutoff, in our DFT code, 3 runs (128 atoms): 33 to 49 s each on 4 vCPUs (AMD EPYC).", "single points in HSE06, then DD-PBE0, with the search for lower states, in our DFT code (129 atoms): 377 s on 16 vCPUs (Intel Xeon).", "the free atom in r²SCAN, in our DFT code (1 atoms): 40 s on 8 vCPUs (AMD EPYC).", "the free atom in r²SCAN+rVV10, in our DFT code (1 atoms): 37 s on 8 vCPUs (AMD EPYC).", "the free atom in PBEsol, in our DFT code (1 atoms): 19 s on 8 vCPUs (AMD EPYC).", "the free atom in HSE06, in our DFT code (1 atoms): 25 s on 8 vCPUs (AMD EPYC).", "the free atom in DD-PBE0, in our DFT code (1 atoms): 149 s on 8 vCPUs (Intel Xeon).", "the guest's own crystal, relaxed in r²SCAN, in our DFT code (1 atoms): 12 s on 8 vCPUs (AMD EPYC).", "the guest's own crystal, relaxed in r²SCAN+rVV10, in our DFT code (1 atoms): 15 s on 8 vCPUs (AMD EPYC).", "the guest's own crystal, relaxed in PBEsol, in our DFT code (1 atoms): 11 s on 8 vCPUs (AMD EPYC)."]}